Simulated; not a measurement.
{"formula": "IrH2F6", "space_group": "P2_1/c", "property": "refractive index and optical absorption", "method": {"name": "r²SCAN+rVV10 by independent particles, moved to HSE06's gap, without excitons, local fields, phonons or spin–orbit coupling", "program": "The DFT code (and the DFT code for the ground state's spin–orbit coupling)", "known_error": "We have no test on magnets, and in our tests on 54 other crystals with direct gaps over 1.2 eV, it missed the refractive index measured below the gap by 3% on average."}, "notes": ["Spin–orbit coupling, which is left out, may change the gap and this spectrum.", "The onsets share the error of HSE06's gap. In our one test on a magnet of a 4d or 5d metal HSE06's gap was about 2 eV wider than the measured one, and in 44 magnetic insulators of 3d metals it missed by 0.7 eV on average.", "Coordinates of k are in the reciprocal axes of the conventional cell.", "The remaining notes are on the crystal's structure and ground state.", "Without a U, the gap in r²SCAN+rVV10 of a compound with moments on an open d shell can be several times too narrow.", "The magnetic orders were compared without spin–orbit coupling, which is strong on Ir, and can change which is lowest.", "r²SCAN+rVV10 can choose the wrong magnetic order, or give one to a crystal that really has none."], "caution": "Some of these results are doubtful; see the notes after them.", "values": {"refractive_index_at_long_wavelengths": 1.66, "electronic_permittivity": 2.76, "refractive_index_at_589_nm": 1.74, "refractive_index_at_589_nm_by_polarisation": {"along b": 1.65, "at 55° from c": 1.66, "at 31° from a": 1.92}, "birefringence_at_long_wavelengths": 0.201, "birefringence_at_589_nm": 0.263, "abbe_number": null, "onset_of_direct_absorption_at_1_per_μm_eV": 2.26, "onset_above_band_gap_eV": 0.0, "onset_of_direct_absorption_at_10_per_μm_eV": 5.13, "direct_absorption_at_589_nm_per_μm": 0, "efficiency_of_an_ideal_solar_cell_0.5_μm_thick_by_direct_absorption_percent": 8.7}, "structure": {"cell": {"a": 4.502, "b": 4.922, "c": 9.52, "beta": 114.36}, "sites": [["Ir", "2a", 0, 0, 0], ["H", "4e", 0.4406, 0.247, 0.9087], ["F", "4e", 0.0463, 0.6798, 0.3346], ["F", "4e", 0.2713, 0.2045, 0.4817], ["F", "4e", 0.4016, 0.6947, 0.6448]], "relaxed_in": "r²SCAN+rVV10", "starting_structure": "a calculated one from the Alexandria database"}, "ground_state": {"method": "r²SCAN+rVV10", "program": "The DFT code, and the DFT code for spin–orbit coupling, in r²SCAN's locally collinear form", "energy_above_hull_meV_per_atom": 30, "magnetic_order": "antiferromagnetic", "kind_of_order_is_decided_in_this_method": false}, "notes_on_the_results": {"notes": ["Every transition is moved up by 1.58 eV, which makes the least direct gap 2.26 eV, as in HSE06. That is also its band gap.", "The transition across r²SCAN+rVV10's least direct gap, at the zone-boundary point k = (0.5, 0, 0), is forbidden or nearly so: its Kane energy 2|p|²/m is under 0.01 eV. No transition at that point up to 3.0 eV higher has a mean Kane energy of 1 eV.", "Some polarisation reaches 1 per μm at 2.26 eV, and at 2.56 eV all of them do, a spread of 0.29 eV. The first polarisation lies along a and the last nearly perpendicular to the bc plane, 21° apart. In between, the strongest absorption falls back to 0.00 per μm, at 2.44 eV.", "Up to 9 eV, the mean ε₂, smoothed by 0.1 eV, has 6 peaks, of which the lowest in energy and the most prominent are 0.40 at 2.3 eV, 0.31 at 3.0 eV, 4.9 at 5.3 eV and 0.57 at 7.3 eV.", "The mean index rises by 0.0278 from 656 to 486 nm, for an Abbe number of 26.7, which doesn't count, since the crystal absorbs at or near those wavelengths.", "The mean indices, the absorption, its onsets and the efficiency are from n and k averaged over the three principal polarisations, whose permittivities are the eigenvalues of the complex tensor. The electronic permittivity is the mean of those eigenvalues in the static limit, and so needn't be the mean index squared.", "Sunlight (AM1.5G) offers 9.6 mA/cm² above the band gap of 2.26 eV, of which a film 500 nm thick on a mirror, with no reflection at its front, absorbs 4.9. With only the radiative loss of a perfect absorber with that gap, a film's efficiency would be 8.7%. That is as uncertain as the absorption near the edge.", "The shift exceeds the gap that it corrects, so the strength of the absorption near the edge is uncertain. Where that absorption is strong, the index is uncertain too, even at long wavelengths. In a magnet one shift for all transitions is crude, and those within an ion's own shell, which colour many such crystals, are missing. Local fields would lower the index and the absorption most for light polarised perpendicular to its chains. If p, d or f levels of Ir form a band edge, spin–orbit coupling mixes them, which can brighten a weak or forbidden transition, though not one that parity forbids, and can shrink the spread between polarisations.", "The remaining notes are on the crystal's structure and ground state.", "The magnetic order is undecided, since the lowest states are too close to rank with confidence.", "The gap depends on the order: in r²SCAN+rVV10 and on the same k-points, another state, with a net moment of 1.0 μB per formula unit, has a gap that is 0.15 eV narrower.", "Spin–orbit coupling takes the ground state's largest spin moment from 0.47 to 0.24 μB.", "The two runs' gaps are 0.78 eV with the coupling and 0.70 eV without it, and the gap that is given adds that change to the ground state's own. With the coupling, single spins ended up to 68° from their starting order and axis, so its changes include that.", "With spin–orbit coupling, Ir's spin density can point many ways within each atom, and r²SCAN has no unique form for that. The run with it takes the locally collinear form, which follows the spin's direction at each point. The gap and Ir's spin can depend strongly on that choice, and on the code. The projected form, which is the DFT code's default and takes only the spin along one axis, tends to give narrower gaps, and the multicollinear form wider ones. None is known to be the most accurate."]}, "run_times": {"this_property": ["HSE06 single point with band energies (18 atoms, 36 k-points, bands at 7 k-points, spin-polarised): 2.0 min on 16 vCPUs (Intel Xeon).", "r²SCAN+rVV10 single point with independent-particle optics (18 atoms, 192 k-points, 48-point k-mesh for the optics, 117 bands, k·p interpolation between the k-points, spin-polarised): 43 s on 16 vCPUs (Intel Xeon).", "r²SCAN+rVV10 single point with independent-particle optics (18 atoms, 192 k-points, 1 k-point for the optics, 33 empty bands, spin-polarised): 70 s on 16 vCPUs (Intel Xeon).", "Together these used 62 vCPU-minutes."]}}